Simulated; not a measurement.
{"formula": "Na6Si3OS8", "space_group": "P2_1/c", "property": "relaxed structure and ground state", "method": {"name": "vdW-DF2", "program": "VASP 6.6.1", "in_general": "The crystal is relaxed with density functional theory in VASP, a plane-wave PAW code, using vdW-DF2, a nonlocal van der Waals functional, with spin. DFT starts from a learned potential's guess (PET-MAD or PET-OMat) where that lies near the starting structure, and from the starting structure too where the guess goes far. A few collinear magnetic orders are tried wherever a moment survives, and the relaxation keeps the starting symmetry unless such an order lowers it. All this is at 0 K, for perfectly ordered crystals, without zero-point energy, spin–orbit coupling or a Hubbard U. VASP gives the energies, forces and stresses, and our own optimiser moves the atoms and the cell, with the stress corrected for the finite cutoff."}, "structure": {"cell": {"a": 6.897, "b": 14.464, "c": 17.804, "beta": 111.3}, "sites": [["Na", "4e", 0.005, 0.076, 0.0839], ["Na", "4e", 0.0773, 0.6534, 0.8671], ["Na", "4e", 0.0923, 0.1854, 0.3189], ["Na", "4e", 0.2646, 0.0633, 0.5224], ["Na", "4e", 0.3452, 0.4987, 0.2913], ["Na", "4e", 0.4577, 0.1741, 0.9864], ["Si", "4e", 0.1871, 0.6458, 0.6494], ["Si", "4e", 0.3029, 0.642, 0.123], ["Si", "4e", 0.4909, 0.2324, 0.1771], ["O", "4e", 0.1839, 0.741, 0.1283], ["S", "4e", 0.0864, 0.5366, 0.1236], ["S", "4e", 0.1097, 0.118, 0.8464], ["S", "4e", 0.2138, 0.2471, 0.0756], ["S", "4e", 0.2477, 0.6742, 0.3429], ["S", "4e", 0.2883, 0.5608, 0.574], ["S", "4e", 0.4147, 0.1403, 0.2632], ["S", "4e", 0.4123, 0.6348, 0.0271], ["S", "4e", 0.4263, 0.6276, 0.7735]], "relaxed_in": "vdW-DF2", "starting_structure": "a measured one from the Crystallography Open Database", "before_relaxation": {"space_group": "P2_1/c", "cell": {"a": 6.801, "b": 14.341, "c": 17.514, "beta": 112.29}, "sites": [["Na", "4e", 0.0116, 0.0765, 0.0881], ["Na", "4e", 0.0699, 0.6512, 0.8616], ["Na", "4e", 0.1075, 0.186, 0.327], ["Na", "4e", 0.2742, 0.0625, 0.5278], ["Na", "4e", 0.3455, 0.5009, 0.2918], ["Na", "4e", 0.4573, 0.1704, 0.9873], ["Si", "4e", 0.1939, 0.6462, 0.6509], ["Si", "4e", 0.3045, 0.6436, 0.1243], ["Si", "4e", 0.4916, 0.2331, 0.1772], ["O", "4e", 0.186, 0.7423, 0.1277], ["S", "4e", 0.0889, 0.539, 0.1229], ["S", "4e", 0.0972, 0.1156, 0.8424], ["S", "4e", 0.2138, 0.2475, 0.0738], ["S", "4e", 0.2456, 0.6774, 0.3407], ["S", "4e", 0.2883, 0.5613, 0.5746], ["S", "4e", 0.4139, 0.1415, 0.2609], ["S", "4e", 0.4199, 0.6358, 0.0308], ["S", "4e", 0.4365, 0.6293, 0.7738]]}}, "values": {"volume_Å3_per_atom": 22.98, "density_g_per_cm3": 1.99, "formation_energy_eV_per_atom": -1.321, "band_gap_eV": 3.05, "least_direct_gap_eV": 3.14, "magnetic_order": "none"}, "measured": ["The calculation began from the structure of COD 7044187 (Wu et al., Dalton Trans., 2017, doi:10.1039/C7DT03125D)."], "notes_on_the_results": {"notes": ["Relaxed Na₆Si₃OS₈: space group P2_1/c, 72 atoms in the primitive cell, 22.98 Å³ per atom, 1.99 g/cm³", "Neighbours: Na1 has 6 S (4 at 2.81 to 2.90 and 2 at 3.28 to 3.53 Å) and 1 Si at 3.49 Å [NaS₆ octahedron, uneven bonds, angles 65 to 103°]. Na2 has 6 S (4 at 2.86 to 3.00 and 2 at 3.41 to 3.58 Å) [1 more S at 4.20 Å]. Na3 has 1 O at 2.54 Å, 5 S (4 at 2.82 to 2.99 and 1 at 3.60 Å) and 2 Si at 3.28 and 3.31 Å [1 more S at 4.31 Å]. Na4 has 6 S (5 at 2.86 to 3.03 and 1 at 3.60 Å) and 1 Si at 3.43 Å. Na5 has 6 S at 2.76 to 3.01 Å [NaS₆ octahedron, angles 73 to 105°]. Na6 has 5 S at 2.88 to 2.98 Å [distorted NaS₅ square pyramid]. Si1 and Si2 have 1 O at 1.67 to 1.68 Å and 3 S at 2.11 to 2.24 Å [SiOS₃ tetrahedron, angles 104 to 117°]. Si3 has 4 S at 2.11 to 2.23 Å [SiS₄ tetrahedron, angles 106 to 117°]. O has 2 Si at 1.67 and 1.68 Å (152° apart) and 1 Na at 2.54 Å. S1 and S4 have 1 Si at 2.13 to 2.14 Å and 5 Na at 2.85 to 3.00 Å. S2 has 1 Si at 2.11 Å and 5 Na (3 at 2.76 to 2.88 and 2 at 3.28 to 3.58 Å). S3 and S5 have 1 Si at 2.11 to 2.12 Å and 4 Na at 2.81 to 2.96 Å. S6 has 2 Si at 2.23 and 2.24 Å (106° apart) and 3 Na (1 at 2.82, 1 at 3.01 and 1 at 3.53 Å). S7 has 1 Si at 2.11 Å and 5 Na (4 at 2.87 to 3.03 and 1 at 3.60 Å). S8 has 2 Si at 2.20 and 2.24 Å (106° apart) and 3 Na (1 at 2.91, 1 at 3.41 and 1 at 3.60 Å). The shortest Si–Si distance is 3.25 Å and Na–Na 3.69 Å.", "Formation energy: −1.321 eV per atom, from bcc Na (space group Im-3m), Si (space group Fd-3m), O₂ molecules and orthorhombic S₈ (space group Fddd).", "Magnetism: no moments survive from a start with parallel spins.", "Band gap (vdW-DF2): 3.05 eV, indirect, from the zone-boundary point k = (0.5, 0, 0) to Γ. The least direct gap is 3.14 eV, at Γ. Here k is in the reciprocal axes of the conventional cell."]}, "run_times": {"this_calculation": ["The learned potential PET-MAD, first guess at the structure, which DFT may not use (72 atoms): 26 s on 4 vCPUs (AMD EPYC).", "VASP, vdW-DF2 single point, 2 runs (72 atoms): 5.7 min (4 k-points, spin-polarised, light settings) and 11 min (12 k-points) on 32 vCPUs.", "The learned potential PET-OMat, finite-difference Hessian to precondition DFT's relaxation (72 atoms): 31 s on 4 vCPUs (AMD EPYC).", "VASP, vdW-DF2 relaxation (72 atoms, 4 k-points, 5 steps): 20 min on 32 vCPUs (Intel Xeon).", "VASP, vdW-DF2 single point with band energies (72 atoms, 6 k-points, bands at 67 k-points): 36 min on 32 vCPUs (AMD EPYC).", "Together these used 39 vCPU-hours."]}}